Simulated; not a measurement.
{"formula": "C7H11O15S2Sc3", "space_group": "P-1", "property": "relaxed structure and formation energy", "method": {"name": "r²SCAN+rVV10", "program": "dft", "known_error": "On molecular and organic crystals with hydrogen in our tests, none with a Hubbard U, it put 14 formation energies 0.1 eV per atom below their measured enthalpies, and made volumes 5% too small, on average. Its competing phases and elements may have used any of our builds. Put on one zero, their energies agreed within 0.13 meV per atom in nine of ten, but about one magnetic run in fifty ended in another state."}, "notes": ["The hull is built from a list of measured and predicted phases of these elements, in the same method. Most of those were relaxed by a learned potential and then loosely by DFT, which in a few left the potential's cell as it was.", "In our tests the cohesive energies of 22 transition metals missed by 0.4 eV per atom on average, and a compound carries its elements' errors in proportion.", "The formation energy leaves out zero-point energy, which matters with so much hydrogen.", "An organic compound can lie far above the hull and still keep, since its bonds change only over high barriers.", "The groups are judged by their atoms' distances, and leave out bonds to metals.", "A label such as Sc1 counts that element's sites, in the structure's order.", "Our list of phases has no other structure of this formula, so none was compared.", "The gap in r²SCAN+rVV10 is typically 20 to 30% too narrow, by our tests."], "values": {"formation_energy_eV_per_atom": -1.426, "energy_above_hull_meV_per_atom": 108, "cohesive_energy_eV_per_atom": 5.14, "band_gap_eV": 3.79, "gap_is_direct": true, "least_direct_gap_eV": 3.79, "density_g_per_cm3": 2.28, "volume_Å3_per_atom": 10.22, "magnetic_order": "none", "covalent_groups_of_non_metals_per_formula_unit": {"OH": 6, "C7H3O8S2": 1, "H2O": 1}, "dimensions_of_bonding": 3, "is_polar": false, "nearest_neighbours_Å": {"H–O": 0.96, "H–C": 1.08, "C–O": 1.25, "C–C": 1.38, "O–S": 1.44, "Sc–O": 2.03}, "neighbours": {"Sc1, Sc2 and Sc3": "6 O at 2.03 to 2.21 Å [ScO₆ octahedron, angles 78 to 99°]", "H1": "1 O at 0.96 Å", "H2, H5, H6 and H7": "1 O at 0.97 to 0.98 Å, facing 1 O at 1.85 to 1.94 Å (O–H···O 154 to 177°)", "H3, H8 and H11": "1 C at 1.08 Å", "H4 and H9": "1 O at 0.97 Å, facing 1 O at 2.01 to 2.16 Å (O–H···O 150 to 164°)", "H10": "1 O at 0.98 Å, facing 1 O at 1.70 Å (O–H···O 172°)", "C1": "2 O at 1.25 and 1.26 Å (125° apart) and 1 C at 1.50 Å", "C2": "3 C (1 at 1.39, 1 at 1.40 and 1 at 1.50 Å)", "C3, C4 and C7": "1 H at 1.08 Å and 2 C at 1.38 to 1.40 Å (C–C–C 118 to 120°)", "C5 and C6": "2 C at 1.38 to 1.39 Å (121 to 122° apart) and 1 S at 1.77 Å", "O1, O3, O4, O6, O7 and O8": "1 H at 0.96 to 0.98 Å and 2 Sc at 2.03 to 2.14 Å (Sc–O–Sc 101 to 133°)", "O2 and O5": "1 C at 1.25 to 1.26 Å and 1 Sc at 2.11 to 2.15 Å (C–O–Sc 138 to 148°)", "O9, O11 and O12": "1 S at 1.47 to 1.48 Å and 1 Sc at 2.19 to 2.21 Å (S–O–Sc 131 to 137°)", "O10": "2 H at 0.97 and 0.98 Å (107° apart) and 1 Sc at 2.17 Å", "O13, O14 and O15": "1 S at 1.44 to 1.47 Å", "S1 and S2": "3 O at 1.44 to 1.48 Å and 1 C at 1.77 Å"}, "shortest_distances_of_other_pairs_Å": {"Sc–Sc": 3.17}, "lowest_mixture_of_other_formulas": [{"formula": "Sc2(CO3)(OH)4", "space_group": "P2_1/c", "share_of_atoms": 0.368, "formation_energy_eV_per_atom": -2.195, "structure_is_by_analogy": true}, {"formula": "H2O", "space_group": "R-3", "share_of_atoms": 0.237, "formation_energy_eV_per_atom": -1.067, "structure_is_from": "the Materials Project"}, {"formula": "Sc(SO4)(OH)", "space_group": "C2/c", "share_of_atoms": 0.21, "formation_energy_eV_per_atom": -2.246, "structure_is_by_analogy": true}, {"formula": "C", "share_of_atoms": 0.158}, {"formula": "S", "share_of_atoms": 0.026}], "energy_above_that_mixture_meV_per_atom": 108}, "structure": {"cell": {"a": 7.744, "b": 9.593, "c": 11.588, "alpha": 65.91, "beta": 81.16, "gamma": 85.2}, "sites": [["Sc", "2i", 0.0045, 0.1278, 0.3517], ["Sc", "2i", 0.0717, 0.4618, 0.88], ["Sc", "2i", 0.1494, 0.4552, 0.4102], ["H", "2i", 0.0549, 0.6989, 0.2204], ["H", "2i", 0.1091, 0.7281, 0.4599], ["H", "2i", 0.1993, 0.1315, 0.8344], ["H", "2i", 0.253, 0.9145, 0.4456], ["H", "2i", 0.2648, 0.6967, 0.7268], ["H", "2i", 0.2668, 0.4801, 0.0617], ["H", "2i", 0.3074, 0.2369, 0.3426], ["H", "2i", 0.297, 0.8565, 0.2173], ["H", "2i", 0.3141, 0.4006, 0.6252], ["H", "2i", 0.3851, 0.2652, 0.5866], ["H", "2i", 0.4947, 0.7116, 0.9141], ["C", "2i", 0.1318, 0.1171, 0.0744], ["C", "2i", 0.2367, 0.0052, 0.0302], ["C", "2i", 0.2578, 0.0305, 0.9018], ["C", "2i", 0.3116, 0.8751, 0.1175], ["C", "2i", 0.3549, 0.9267, 0.8611], ["C", "2i", 0.4019, 0.7704, 0.0749], ["C", "2i", 0.4259, 0.7945, 0.9466], ["O", "2i", 0.0462, 0.5909, 0.2446], ["O", "2i", 0.0487, 0.221, 0.9955], ["O", "2i", 0.0818, 0.6225, 0.4795], ["O", "2i", 0.1264, 0.9178, 0.4638], ["O", "2i", 0.133, 0.0979, 0.1887], ["O", "2i", 0.1407, 0.6761, 0.7422], ["O", "2i", 0.1551, 0.4795, 0.0341], ["O", "2i", 0.1865, 0.2678, 0.3603], ["O", "2i", 0.2102, 1.0037, 0.658], ["O", "2i", 0.3045, 0.3542, 0.5666], ["O", "2i", 0.3276, 0.378, 0.8169], ["O", "2i", 0.3937, 0.5713, 0.3098], ["O", "2i", 0.4638, 0.4824, 0.1366], ["O", "2i", 0.4632, 0.8289, 0.6819], ["O", "2i", 0.5006, 0.0975, 0.6342], ["S", "2i", 0.3867, 0.9655, 0.6962], ["S", "2i", 0.4868, 0.5977, 0.1827]], "relaxed_in": "r²SCAN+rVV10", "before_relaxation": {"source": "a measured one from the Crystallography Open Database", "space_group": "P-1", "cell": {"a": 7.783, "b": 9.721, "c": 11.666, "alpha": 65.87, "beta": 80.74, "gamma": 84.44}, "sites": [["Sc", "2i", 0.0012, 0.1266, 0.3519], ["Sc", "2i", 0.0773, 0.4616, 0.8803], ["Sc", "2i", 0.148, 0.4549, 0.4067], ["H", "2i", 0.0351, 0.6689, 0.2409], ["H", "2i", 0.1218, 0.6959, 0.4495], ["H", "2i", 0.2105, 0.1155, 0.8473], ["H", "2i", 0.2272, 0.9129, 0.4534], ["H", "2i", 0.2309, 0.6851, 0.7384], ["H", "2i", 0.2528, 0.475, 0.0579], ["H", "2i", 0.2754, 0.2409, 0.3408], ["H", "2i", 0.3004, 0.8572, 0.204], ["H", "2i", 0.3248, 0.4211, 0.5835], ["H", "2i", 0.38, 0.2674, 0.5808], ["H", "2i", 0.4822, 0.7222, 0.921], ["C", "2i", 0.1371, 0.1183, 0.0774], ["C", "2i", 0.2387, 0.0038, 0.0327], ["C", "2i", 0.2596, 0.029, 0.9051], ["C", "2i", 0.3111, 0.8738, 0.1188], ["C", "2i", 0.3534, 0.9253, 0.8645], ["C", "2i", 0.3993, 0.7696, 0.0766], ["C", "2i", 0.4224, 0.7931, 0.9485], ["O", "2i", 0.0362, 0.5875, 0.247], ["O", "2i", 0.0601, 0.2246, 0.9967], ["O", "2i", 0.0778, 0.6206, 0.4764], ["O", "2i", 0.1257, 0.921, 0.4639], ["O", "2i", 0.1358, 0.0975, 0.1901], ["O", "2i", 0.1382, 0.6754, 0.7435], ["O", "2i", 0.1526, 0.4854, 0.0324], ["O", "2i", 0.1822, 0.2664, 0.3603], ["O", "2i", 0.2072, 0.9989, 0.6638], ["O", "2i", 0.3085, 0.3573, 0.5576], ["O", "2i", 0.3334, 0.3811, 0.8164], ["O", "2i", 0.3883, 0.571, 0.3078], ["O", "2i", 0.4625, 0.4842, 0.1371], ["O", "2i", 0.4634, 0.8303, 0.6855], ["O", "2i", 0.4918, 0.0953, 0.6383], ["S", "2i", 0.3842, 0.964, 0.7001], ["S", "2i", 0.4834, 0.5971, 0.1832]]}}, "measured": ["The calculation began from the structure of COD 4119584 (Journal of the American Chemical Society, 2013, doi:10.1021/ja4005046)."], "notes_on_the_results": {"notes": ["DFT reaches this structure both by itself and after a learned potential has taken the relaxation's first steps. No distortion of lower symmetry was looked for, except any that an order of spins or orbitals brings, so the crystal may be unstable against one.", "Through its 6 O, each Sc shares an edge with 1 Sc, and corners with 2 Sc (Sc–O–Sc 130 to 133°) and 1 S. Through its 3 O, S1 shares a corner with 1 Sc. Through its 3 O, S2 shares corners with 2 Sc. That count leaves out C.", "The formation energy is relative to hcp Sc (ferromagnetic in r²SCAN+rVV10, unlike the real metal; the moments lower that metal by about 40 meV per Sc atom), H₂ molecules, graphite, O₂ molecules and orthorhombic S₈.", "No moments survive from a start with parallel spins.", "The band gap is direct, at the zone-boundary point k = (0.5, 0.5, 0). The valence bands are as high at a point near k = (0.27, 0.43, 0.74), to within 0.01 eV. Here k is in the reciprocal axes of the conventional cell."]}, "run_times": {"relaxation_and_ground_state": ["The learned potential PET-MAD, first guess at the structure, which DFT may not use (76 atoms): 28 s on 4 vCPUs (Intel Xeon).", "r²SCAN+rVV10 single point, 3 runs (76 atoms): from 22 s (18 k-points, spin-polarised) to 29 s (60 k-points) on 16 vCPUs (AMD EPYC), summing to 75 s.", "r²SCAN+rVV10 relaxation, 2 runs (76 atoms): 28 s (12 k-points, 9 steps) and 41 s (18 k-points, 11 steps) on 16 vCPUs (AMD EPYC).", "r²SCAN+rVV10 single point with band energies, 2 runs (76 atoms, 18 k-points): 33 s (bands at 53 k-points) and 70 s (bands at 96 k-points) on 16 vCPUs (AMD EPYC).", "Together these used 68 vCPU-minutes."]}}